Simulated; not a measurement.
{"formula": "CsCmGeS4", "space_group": "P2_12_12_1", "property": "relaxed structure and formation energy", "method": {"name": "r²SCAN+rVV10", "program": "dft", "known_error": "On compounds of Pa to Cm in our tests, with or without rVV10, it missed over 50 measured formation enthalpies by 0.07 to 0.08 eV per atom and 147 volumes by 2.2% on average."}, "notes": ["DFT took every step of the relaxation. No distortion of lower symmetry was looked for, except any that an order of spins or orbitals brings, so the crystal may be unstable against one.", "The values with spin–orbit coupling rest on a further run, with no atom moved and the spins started along c. All the others leave it out. With Pa to Cm we haven't tested the coupling's effect on the formation energy against measurement, and it can differ much between functionals and between programs.", "The hull is built from a list of measured and predicted phases of these elements, in the same method. Most of those were relaxed by a learned potential and then loosely by DFT, which in a few left the potential's cell as it was.", "In our tests the cohesive energies of Th to Cm missed by up to 1 eV per atom.", "The density takes Cm's mass number as 247.", "A label such as S1 counts that element's sites, in the structure's order.", "Our list of phases has no other structure of this formula, so none was compared.", "Nearly all the compounds of Cm from which the hull is built are copies of like elements' compounds, so a missing competing phase is likelier than usual.", "Curium has no stable isotope, so this crystal is radioactive.", "The gap in r²SCAN+rVV10 is typically 20 to 30% too narrow, by our tests.", "r²SCAN+rVV10 can choose the wrong magnetic order, or give one to a crystal that really has none."], "structure": {"cell": {"a": 6.479, "b": 6.771, "c": 17.672}, "sites": [["Cs", "4a", 0.007, 0.0086, 0.0314], ["Cm", "4a", 0.2073, 0.0176, 0.773], ["Ge", "4a", 0.21, 0.5176, 0.1646], ["S", "4a", 0.0592, 0.0142, 0.4096], ["S", "4a", 0.061, 0.2441, 0.6447], ["S", "4a", 0.0995, 0.7528, 0.6525], ["S", "4a", 0.106, 0.5762, 0.2817]], "relaxed_in": "r²SCAN+rVV10", "before_relaxation": {"source": "a guess, made by putting other elements into another crystal's structure, with its cell estimated from like compounds, by learned potentials and a fit to DFT's volumes", "space_group": "P2_12_12_1", "cell": {"a": 6.513, "b": 6.796, "c": 17.944}, "sites": [["Cs", "4a", 0.0286, 0.0066, 0.0319], ["Cm", "4a", 0.2069, 0.0208, 0.7723], ["Ge", "4a", 0.2083, 0.5145, 0.1686], ["S", "4a", 0.0598, 0.0124, 0.4042], ["S", "4a", 0.0647, 0.2488, 0.6484], ["S", "4a", 0.0976, 0.7513, 0.6563], ["S", "4a", 0.099, 0.5766, 0.2824]]}}, "values": {"formation_energy_eV_per_atom": -1.461, "energy_above_hull_meV_per_atom": 0, "cohesive_energy_eV_per_atom": 4.5, "band_gap_eV": 2.82, "gap_is_direct": false, "least_direct_gap_eV": 2.88, "density_g_per_cm3": 4.98, "volume_Å3_per_atom": 27.69, "magnetic_order": "antiferromagnetic", "kind_of_order_is_decided_in_this_method": true, "net_moment_μB_per_formula_unit": 0.0, "formation_energy_with_spin_orbit_eV_per_atom": -1.449, "band_gap_with_spin_orbit_eV": 2.76, "dimensions_of_bonding": 3, "is_polar": false, "nearest_neighbours_Å": {"Ge–S": 2.18, "Cm–S": 2.83, "Cs–S": 3.41}, "neighbours": {"Cs": "9 S at 3.41 to 4.26 Å and 1 Ge at 3.97 Å [1 more S at 4.53 Å]", "Cm": "7 S at 2.83 to 3.01 Å", "Ge": "4 S (1 at 2.18, 1 at 2.21 and 2 at 2.22 Å) [GeS₄ tetrahedron, angles 102 to 117°]", "S1": "1 Ge at 2.18 Å, 1 Cm at 2.86 Å and 4 Cs (3 at 3.53 to 3.60 and 1 at 4.26 Å)", "S2 and S3": "1 Ge at 2.22 Å, 2 Cm at 2.87 to 2.93 Å and 2 Cs at 3.62 to 3.84 Å", "S4": "1 Ge at 2.21 Å, 2 Cm at 2.83 and 3.01 Å and 1 Cs at 3.41 Å"}, "shortest_distances_of_other_pairs_Å": {"Cm–Ge": 3.41}, "lowest_mixture_of_other_formulas": [{"formula": "Cs2Ge2S5", "space_group": "C2/c", "share_of_atoms": 0.643, "formation_energy_eV_per_atom": -0.951, "structure_is_from": "the Materials Project"}, {"formula": "Cm2S3", "space_group": "Pnma", "share_of_atoms": 0.357, "formation_energy_eV_per_atom": -2.291, "structure_is_by_analogy": true}], "energy_above_that_mixture_meV_per_atom": -31}, "notes_on_the_results": {"notes": ["Through its 7 S, Cm shares edges with 2 Cm and 3 Ge, and corners with 2 Cm and 1 Ge. Through its 4 S, Ge shares edges with 3 Cm, and a corner with 1 Cm. That count leaves out Cs.", "The formation energy is relative to bcc Cs, antiferromagnetic distorted double hcp Cm, diamond Ge and orthorhombic S₈.", "The relaxed crystal is itself among the listed phases, one built by analogy with a form of CsSmGeS₄.", "The band gap is indirect, from Γ to the zone-boundary point k = (0.5, 0, 0). The least direct gap lies at Γ. Here k is in the reciprocal axes of the conventional cell."]}, "run_times": {"relaxation_and_ground_state": ["r²SCAN+rVV10 single point, 25 runs (spin-polarised): from 29 s (28 atoms, 12 k-points, light settings) to 4.5 min (28 atoms, 60 k-points) on 16 vCPUs, summing to 34 min.", "r²SCAN+rVV10 relaxation (28 atoms, 12 k-points, spin-polarised, 9 steps): 6.1 min on 16 vCPUs (Intel Xeon).", "r²SCAN+rVV10 single point with band energies, 3 runs (28 atoms, spin-polarised): from 2.2 min (12 k-points, bands at 13 k-points) to 6.7 min (60 k-points, bands at 42 k-points) on 16 vCPUs (Intel Xeon), summing to 13 min.", "r²SCAN+rVV10+SOC single point with band energies (28 atoms, 12 k-points, bands at 13 k-points): 8.7 min on 16 vCPUs (Intel Xeon).", "Together these used 17 vCPU-hours."]}}